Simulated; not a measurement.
{"formula": "FeF3", "space_group": "Pm-3m", "property": "magnetic ground state among collinear orders", "method": {"name": "r²SCAN+U (U = 2.5 eV on Fe)", "program": "dft", "known_error": "On oxides and halides with a U in our tests, it told rightly whether a magnet has a net moment or is an antiferromagnet in 158 of 184, missed measured ordered moments by 0.3 μB on average, and gave an order to 10 of 11 that really have none. Its competing phases and elements may have used one too. Put on one zero, their energies agreed within 0.13 meV per atom in nine of ten, but about one magnetic run in fifty ended in another state."}, "notes": ["The moments are spins alone, and a site's is that within a sphere whose radius is about 0.4 of its atom's shortest bond.", "In our tests on five chlorides and bromides, the gap in r²SCAN with a U was up to 1.5 eV too narrow. We have tested no fluoride, whose gap may be several eV too narrow."], "caution": "Some of these results are doubtful; see the notes after them.", "values": {"magnetic_order": "antiferromagnetic", "kind_of_order_is_decided_in_this_method": true, "net_moment_μB_per_formula_unit": 0.0, "site_moments_μB": {"Fe": [4.08, -4.08]}, "list_of_orders": [{"order": "the ground state's order (spins opposed in all of the Fe–Fe pairs at 3.87 Å)", "energy_meV_per_magnetic_atom": -173}, {"order": "spins opposed in 2/3 of the Fe–Fe pairs at 3.87 Å", "energy_meV_per_magnetic_atom": -119}, {"order": "spins opposed in 1/3 of the Fe–Fe pairs at 3.87 Å", "energy_meV_per_magnetic_atom": -61}, {"order": "parallel spins", "energy_meV_per_magnetic_atom": 0}]}, "structure": {"cell": {"a": 3.855}, "sites": [["Fe", "1a", 0, 0, 0], ["F", "3d", 0.5, 0, 0]], "relaxed_in": "r²SCAN+U (U = 2.5 eV on Fe)", "starting_structure": "a calculated one from the Materials Cloud three-dimensional crystals database, as copied in the data set Massive Atomic Diversity"}, "ground_state": {"method": "r²SCAN+U", "program": "dft", "energy_above_hull_meV_per_atom": 9}, "notes_on_the_results": {"notes": ["By their coarse meshes of k-points, the list's energies can be several meV off.", "The crystal lies 9 meV per atom above another structure of this formula, a measured one (COD 1000476) in space group R-3c.", "Spins are opposed in all of the Fe–Fe pairs at 3.85 Å and in none at 5.45 Å. The spins form alternating (111) layers, 2.2 Å apart. The pairs that F bridges at over 140° are Fe–F–Fe at 3.85 Å (180°), all opposed.", "This is the lowest state found from five collinear starts. The list's distances and energies, per Fe, are from rougher runs with fewer k-points, on the structure relaxed from parallel spins. With the two compared states relaxed and with the full k-points, this state lies 175 meV per Fe below parallel spins. The list leaves out the state without moments, which lies at +3652."]}}